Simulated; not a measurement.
{"formula": "Li2CaThS4", "space_group": "P2/m", "property": "relaxed structure and formation energy", "method": {"name": "r²SCAN", "program": "our DFT code", "known_error": "On compounds other than oxides and halides in our tests, it missed measured formation enthalpies by 0.06 eV per atom and volumes by 1.6% on average. Its competing phases and elements may have used any of our builds. Put on one zero, their energies agreed within 0.13 meV per atom in nine of ten, but about one magnetic run in fifty ended in another state."}, "notes": ["A learned potential took the relaxation's first steps, and DFT finished it. No distortion of lower symmetry was looked for, except any that an order of spins or orbitals brings, so the crystal may be unstable against one.", "The values with spin–orbit coupling rest on a further run, with no atom moved. All the others leave it out. In our tests on ThN and ThTe, the coupling raised the formation energy by 0.01 eV per atom in our DFT code, but by 0.06 and 0.03 in VASP.", "The hull is built from a list of measured and predicted phases of these elements, in the same method. Most of those were relaxed by a learned potential and then loosely by DFT, which in a few left the potential's cell as it was.", "In our tests the cohesive energies of Th to Cm missed by up to 1 eV per atom.", "A label such as Li1 counts that element's sites, in the structure's order.", "The formation energy is relative to bcc Li, fcc Ca, fcc Th and orthorhombic S₈.", "Our list of phases has no other structure of this formula, so none was compared.", "Thorium has no stable isotope, so this crystal is radioactive.", "The gap in r²SCAN is typically 20 to 30% too narrow, by our tests."], "values": {"formation_energy_eV_per_atom": -2.006, "energy_above_hull_meV_per_atom": 44, "cohesive_energy_eV_per_atom": 4.88, "band_gap_eV": 2.52, "gap_is_direct": false, "least_direct_gap_eV": 2.53, "density_g_per_cm3": 3.95, "volume_Å3_per_atom": 21.76, "magnetic_order": "none", "formation_energy_with_spin_orbit_eV_per_atom": -2.006, "band_gap_with_spin_orbit_eV": 2.51, "least_direct_gap_with_spin_orbit_eV": 2.52, "dimensions_of_bonding": 3, "is_polar": false, "nearest_neighbours_Å": {"Li–S": 2.68, "Th–S": 2.74, "Ca–S": 2.82}, "neighbours": {"Li1": "6 S (2 at 2.76 and 4 at 2.83 Å) [LiS₆ octahedron, angles 86 to 94°]", "Li2": "6 S (2 at 2.68 and 4 at 2.81 Å) [LiS₆ octahedron, angles 87 to 93°]", "Ca": "6 S (2 at 2.82 and 4 at 2.83 Å) [CaS₆ octahedron]", "Th": "6 S (2 at 2.74 and 4 at 2.81 Å) [ThS₆ octahedron, angles 87 to 93°]", "S1": "1 Th at 2.74 Å, 3 Li (1 at 2.76 and 2 at 2.81 Å) and 2 Ca at 2.83 Å", "S2": "3 Li (1 at 2.68 and 2 at 2.83 Å), 2 Th at 2.81 Å and 1 Ca at 2.82 Å"}, "shortest_distances_of_other_pairs_Å": {"Li–Ca": 3.86, "Li–Th": 3.86}, "lowest_mixture_of_other_formulas": [{"formula": "Li2S", "space_group": "Fm-3m", "share_of_atoms": 0.375, "formation_energy_eV_per_atom": -1.511, "structure_is_from": "the Materials Project"}, {"formula": "ThS2", "space_group": "Fm-3m", "share_of_atoms": 0.375, "formation_energy_eV_per_atom": -2.315, "structure_is_from": "Alexandria"}, {"formula": "CaS", "space_group": "Fm-3m", "share_of_atoms": 0.25, "formation_energy_eV_per_atom": -2.461, "structure_is_from": "the Materials Project"}], "energy_above_that_mixture_meV_per_atom": 44}, "structure": {"cell": {"a": 6.562, "b": 4.075, "c": 6.904, "beta": 109.43}, "sites": [["Li", "1a", 0, 0, 0], ["Li", "1f", 0, 0.5, 0.5], ["Ca", "1e", 0.5, 0.5, 0], ["Th", "1g", 0.5, 0, 0.5], ["S", "2m", 0.2488, 0, 0.7477], ["S", "2n", 0.2454, 0.5, 0.2574]], "relaxed_in": "r²SCAN", "before_relaxation": {"source": "a calculated one from the Alexandria database", "space_group": "P2/m", "cell": {"a": 6.558, "b": 4.083, "c": 6.915, "beta": 109.6}, "sites": [["Li", "1a", 0, 0, 0], ["Li", "1f", 0, 0.5, 0.5], ["Ca", "1e", 0.5, 0.5, 0], ["Th", "1g", 0.5, 0, 0.5], ["S", "2m", 0.2478, 0, 0.7465], ["S", "2n", 0.2451, 0.5, 0.2575]]}}, "notes_on_the_results": {"notes": ["Through its 6 S, Li1 shares edges with 6 Li, 4 Ca and 2 Th, and corners with 6 Th. Through its 6 S, Li2 shares edges with 6 Li, 2 Ca and 4 Th, and corners with 6 Ca. Through its 6 S, Ca shares edges with 6 Li, 2 Ca and 4 Th, and corners with 6 Li. Through its 6 S, Th shares edges with 6 Li, 4 Ca and 2 Th, and corners with 6 Li.", "The ThS₂ in the mixture lies 13 meV per atom below a measured form, which is in space group Pnma (COD 7222862).", "No moments survive from a start with parallel spins.", "The band gap is indirect, from a point near k = (0.03, 0.1, −0.03) to Γ. At their nearest, the two edges' k-points lie 0.16 Å⁻¹ apart. The least direct gap lies at Γ. Here k is in the reciprocal axes of the conventional cell."]}, "run_times": {"relaxation_and_ground_state": ["The learned potential PET-MAD, first guess at the structure, which DFT may not use (8 atoms): 10 s on 4 vCPUs (Intel Xeon).", "Our DFT code, r²SCAN single point, 3 runs (8 atoms): from 6 s (36 k-points) to 18 s (54 k-points, spin-polarised) on 4 vCPUs (Intel Xeon), summing to 39 s.", "Our DFT code, r²SCAN relaxation (8 atoms, 54 k-points, 5 steps): 13 s on 4 vCPUs (Intel Xeon).", "Our DFT code, r²SCAN single point with band energies, 2 runs (8 atoms, 54 k-points): 10 s (bands at 20 k-points) and 11 s (bands at 130 k-points) on 4 vCPUs (Intel Xeon).", "Our DFT code, r²SCAN+SOC single point with band energies (8 atoms, 36 k-points, bands at 15 k-points): 9 s on 16 vCPUs (Intel Xeon).", "Together these used 7.9 vCPU-minutes."]}}